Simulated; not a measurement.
{"formula": "BaAuScSe3", "space_group": "Cmcm", "property": "relaxed structure and formation energy", "method": {"name": "r²SCAN+rVV10", "program": "dft"}, "notes": ["A learned potential took the relaxation's first steps, and DFT finished it. No distortion of lower symmetry was looked for, except any that an order of spins or orbitals brings, so the crystal may be unstable against one.", "The values with spin–orbit coupling rest on a further run, with no atom moved. All the others leave it out.", "The hull is built from a list of measured and predicted phases of these elements, in the same method. Most of those were relaxed by a learned potential and then loosely by DFT, which in a few left the potential's cell as it was.", "In our tests the cohesive energies of 22 transition metals missed by 0.4 eV per atom on average, and a compound carries its elements' errors in proportion.", "A label such as Se1 counts that element's sites, in the structure's order.", "The formation energy is relative to bcc Ba, fcc Au, hcp Sc (ferromagnetic in r²SCAN+rVV10, unlike the real metal; the moments lower that metal by about 40 meV per Sc atom) and trigonal Se.", "Our list of phases has no other structure of this formula, so none was compared."], "caution": "Some of these results are doubtful; see the notes after them.", "values": {"formation_energy_eV_per_atom": -1.599, "energy_above_hull_meV_per_atom": 65, "cohesive_energy_eV_per_atom": 4.66, "band_gap_eV": 1.09, "gap_is_direct": false, "least_direct_gap_eV": 1.22, "density_g_per_cm3": 6.83, "volume_Å3_per_atom": 24.97, "magnetic_order": "none", "formation_energy_with_spin_orbit_eV_per_atom": -1.597, "band_gap_with_spin_orbit_eV": 1.04, "least_direct_gap_with_spin_orbit_eV": 1.16, "dimensions_of_bonding": 3, "is_polar": false, "nearest_neighbours_Å": {"Au–Se": 2.54, "Sc–Se": 2.8, "Ba–Se": 3.23}, "neighbours": {"Ba": "8 Se (2 at 3.23, 4 at 3.41 and 2 at 3.45 Å)", "Au": "4 Se (2 at 2.54 and 2 at 2.63 Å) [AuSe₄ tetrahedron, angles 103 to 120°]", "Sc": "6 Se (4 at 2.80 and 2 at 2.81 Å) [ScSe₆ octahedron, angles 83 to 97°]", "Se1": "2 Au at 2.63 Å, 2 Sc at 2.81 Å and 2 Ba at 3.23 Å", "Se2": "1 Au at 2.54 Å, 2 Sc at 2.80 Å and 3 Ba (2 at 3.41 and 1 at 3.45 Å)"}, "shortest_distances_of_other_pairs_Å": {"Au–Sc": 3.37, "Ba–Au": 3.52}, "lowest_mixture_of_other_formulas": [{"formula": "BaSc2Se4", "space_group": "Pnma", "share_of_atoms": 0.583, "formation_energy_eV_per_atom": -2.143, "structure_is_by_analogy": true}, {"formula": "AuSe", "space_group": "C2/m", "share_of_atoms": 0.167, "formation_energy_eV_per_atom": -0.088, "structure_is_from": "the Materials Project"}, {"formula": "BaSe", "space_group": "Fm-3m", "share_of_atoms": 0.167, "formation_energy_eV_per_atom": -2.395, "structure_is_from": "the Materials Project"}, {"formula": "Au", "share_of_atoms": 0.083}], "energy_above_that_mixture_meV_per_atom": 65}, "structure": {"cell": {"a": 4.113, "b": 13.978, "c": 10.422}, "sites": [["Ba", "4c", 0, 0.247, 0.25], ["Au", "4c", 0, 0.5422, 0.25], ["Sc", "4a", 0, 0, 0], ["Se", "4c", 0, 0.925, 0.25], ["Se", "8f", 0, 0.3674, 0.5385]], "relaxed_in": "r²SCAN+rVV10", "before_relaxation": {"source": "a calculated one from the Alexandria database", "space_group": "Cmcm", "cell": {"a": 4.162, "b": 14.203, "c": 10.533}, "sites": [["Ba", "4c", 0, 0.2452, 0.25], ["Au", "4c", 0, 0.5396, 0.25], ["Sc", "4a", 0, 0, 0], ["Se", "4c", 0, 0.9235, 0.25], ["Se", "8f", 0, 0.3689, 0.539]]}}, "notes_on_the_results": {"notes": ["Through its 8 Se, Ba shares faces with 2 Ba, edges with 4 Ba, 3 Au and 6 Sc, and corners with 4 Au and 4 Sc. Through its 4 Se, Au shares edges with 3 Ba and 4 Sc, and corners with 4 Ba and 2 Au (Au–Se–Au 103°). Through its 6 Se, Sc shares edges with 6 Ba, 4 Au and 2 Sc, and corners with 4 Ba and 2 Sc (Sc–Se–Sc 136°).", "No moments survive from a start with parallel spins.", "The band gap is indirect, from Γ to the zone-boundary point k = (0, 1, 0). The least direct gap lies at Γ. Here k is in the reciprocal axes of the conventional cell.", "At its size, the gap in r²SCAN+rVV10 is typically 20 to 40% too narrow, by our tests, and can be under half the real one."], "on_the_method": {"known_error": "On compounds with a large volume per atom in our tests, it missed measured formation enthalpies by 0.06 eV per atom and volumes by 1.7% on average. Its competing phases and elements may have used any of our builds. Put on one zero, their energies agreed within 0.13 meV per atom in nine of ten, but about one magnetic run in fifty ended in another state."}}, "run_times": {"relaxation_and_ground_state": ["The learned potential PET-MAD, first guess at the structure, which DFT may not use (12 atoms): 11 s on 4 vCPUs (Intel Xeon).", "r²SCAN+rVV10 single point, 3 runs (12 atoms): from 11 s (24 k-points) to 21 s (144 k-points) on 4 vCPUs (AMD EPYC), summing to 49 s.", "r²SCAN+rVV10 relaxation (12 atoms, 48 k-points, 5 steps): 10 s on 16 vCPUs (AMD EPYC).", "r²SCAN+rVV10 single point with band energies (12 atoms, 48 k-points, bands at 52 k-points): 9 s on 16 vCPUs (AMD EPYC).", "r²SCAN+rVV10 single point with band energies (12 atoms, 48 k-points, bands at 8 k-points): 13 s on 4 vCPUs (AMD EPYC).", "r²SCAN+rVV10+SOC single point with band energies (12 atoms, 24 k-points, bands at 8 k-points): 11 s on 16 vCPUs (AMD EPYC).", "Together these used 13 vCPU-minutes."]}}